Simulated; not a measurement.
{"formula": "Sc2Te3", "space_group": "R-3", "property": "large polarons", "method": {"name": "r²SCAN+rVV10, by Fröhlich's model and Feynman's solution of it, from the band masses, the Born charges and the vibrations at Γ, with the response to a field in r²SCAN", "program": "dft", "known_error": "In our tests on six simple semiconductors and halides, the electrons' coupling lay within 20% of the value that follows from measurements in five (listed by Devreese, arXiv:cond-mat/0004497) and was half of it in CuCl (whose measured phonon we took from memory), and holes, edges of d or f bands and compounds of Pb, Bi or Po weren't tested."}, "notes": ["Spin–orbit coupling is left out. Where an edge is made of the levels of Te, other than s levels, it can change that carrier's mass severalfold, and the other values change with the mass.", "Masses are in electron masses, at the polar phonons' energy from each band edge, and α is the Fröhlich coupling. The model leaves out short-range forces, which can trap a carrier whatever its α.", "Here k is in the reciprocal vectors of the cell that is given.", "The remaining notes are on the crystal's structure and ground state.", "The ground state's two gaps alone don't show whether spin–orbit coupling has inverted the bands.", "Without spin–orbit coupling, a narrow gap in r²SCAN+rVV10 of a compound of Sb, Te, Hg or Tl can be too wide as well as too narrow.", "With spin–orbit coupling a gap in r²SCAN+rVV10 is usually too narrow, unless the bands are inverted, so it needn't be nearer the real one than the gap without."], "caution": "Some of these results are doubtful; see the notes after them.", "values": {"electron_frohlich_coupling": null, "electron_polaron_binding_meV": null, "electron_polaron_mass_m_e": null, "hole_frohlich_coupling": 0.424, "hole_polaron_binding_meV": 13, "hole_polaron_mass_m_e": 0.29, "mean_longitudinal_polar_phonon_meV": 30}, "structure": {"cell": {"a": 7.14, "c": 20.356}, "sites": [["Sc", "3a", 0, 0, 0], ["Sc", "3b", 0, 0, 0.5], ["Sc", "6c", 0, 0, 0.1719], ["Te", "18f", -0.0012, 0.3382, 0.2501]], "relaxed_in": "r²SCAN+rVV10", "starting_structure": "a calculated one from the Open Quantum Materials Database"}, "ground_state": {"method": "r²SCAN+rVV10", "program": "dft", "energy_above_hull_meV_per_atom": 0, "magnetic_order": "none"}, "notes_on_the_results": {"notes": ["ε∞ is 12.10 and ε₀ is 22.9, and 1/ε∞ − 1/ε₀, as a mean over directions, is 0.0391. The longitudinal polar modes that screen most lie at about 31 meV.", "Electrons, at a point near k = (0.64, −0.31, 0.11): the conductivity mass is 0.95, and α uses ⟨√m⟩² = 1.4. Summed over the polar modes, α is 0.99, and with a mean phonon of 30 meV the length √(ħ/2mω) is 9.7 Å. The polaron is bound by 29.6 meV, and its mass is 1.2. With the band's anisotropy, the coupling adds to the polaron's mass, to first order, as α = 1.45 would in a round band. By direction and band, the masses run from about 0.47 to 39 or more, so one mass stands for them only roughly. None of these numbers for the electrons counts as a value, since in some directions their band turns back short of the energy at which its mass is fitted, so that the fitted masses jump from one direction to the next, and since in r²SCAN+rVV10 another valley at the zone-boundary point k = (0, 0.5, 1), or a flat stretch of the band, lies within 0.05 eV of their edge, and the model leaves that out.", "Holes, at Γ: the conductivity mass is 0.27, and α uses ⟨√m⟩² = 0.25, over 2 bands. Summed over the polar modes, α is 0.42, and with a mean phonon of 30 meV the length √(ħ/2mω) is 22.5 Å. The polaron is bound by 12.6 meV, and its mass is 0.29. By direction and band, the masses run from about 0.10 to 0.60 or more, so one mass stands for them only roughly.", "Each band within 0.12 eV of an edge is calculated out to 0.4 Å⁻¹ from it, and interpolated smoothly between the calculated directions. The conductivity mass is from the carriers' mean squared speed in those bands, by Boltzmann's weights. Their kT is set to two fifths of the phonons' energy, so that a parabolic band's current would be carried at that energy.", "For the coupling and the range of masses, a band is taken as a parabola in each direction, which understates α and the polaron's mass where it flattens further out. Where it doesn't reach the phonons' energy, the parabola is fitted where it comes nearest to that, and is rough. In the coupling, a split-off band counts by its Boltzmann factor at 300 K, or is left out if it's over 0.04 eV away and flat in some direction. A polaron's mass is the conductivity mass times the factor that Feynman's whole solution gives for the ellipsoid that best fits its band.", "With so narrow a calculated gap, ε∞ and a light band's mass can be far off, and the polarons' values with them.", "Spin–orbit coupling more than halves the gap in r²SCAN+rVV10, so these values, which leave it out, may be far off."]}, "run_times": {"this_property": ["r²SCAN+rVV10 finite-difference Γ-point phonons with their ground state (10 atoms, 162 k-points): 1.7 min on 16 vCPUs (AMD EPYC).", "r²SCAN DFPT permittivity and Born charges with their ground state (10 atoms, 162 k-points, further k-points of its own for the field's response): 70 s on 16 vCPUs (AMD EPYC).", "r²SCAN+rVV10 single point with band energies, 2 runs (10 atoms, 98 k-points): 10 s (bands at 77 k-points) and 23 s (bands at 393 k-points) on 16 vCPUs (AMD EPYC).", "r²SCAN+rVV10 single point with band energies, 3 runs (10 atoms, 98 k-points): from 8 s to 11 s (both of those: bands at 12 k-points) on 4 vCPUs (AMD EPYC), summing to 28 s.", "Together these used 57 vCPU-minutes."]}}